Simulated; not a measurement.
{"formula": "Cu2Mg3Si4O14", "space_group": "C2/c", "property": "electric field gradients and quadrupole couplings", "method": {"name": "r²SCAN", "program": "dft", "known_error": "In our tests on 74 crystals, 83 quadrupole couplings of various elements lay typically 10% from the measured ones, and within 25% four times in five, though small ones can be far off."}, "notes": ["The gradients are for atoms at rest. Vzz is the tensor's principal value of largest size. A coupling is the size of eQVzz/h, for the isotope's tabulated quadrupole moment Q (Stone, IAEA, INDC(NDS)-0833, 2021). A site's number counts its element's sites in the structure's order.", "The remaining notes are on the crystal's structure and ground state.", "In our tests on oxides and fluorides of Cu or Ag that is beyond divalent, the gap in r²SCAN was typically 45 to 65% narrower than HSE06's, which may itself be too wide."], "caution": "Some of these results are doubtful; see the notes after them.", "values": {"sites": {"Cu1": {"Vzz_1e21_V_per_m2": -22.5, "asymmetry": 0.22, "Vzz_axis": "at 89° to its shortest bond (to O)", "isotope": "63Cu", "quadrupole_coupling_size_MHz": 120, "highest_NQR_line_MHz": 60.4}, "Cu2": {"Vzz_1e21_V_per_m2": -16.2, "asymmetry": 0.1, "Vzz_axis": "along a", "isotope": "63Cu", "quadrupole_coupling_size_MHz": 86.3, "highest_NQR_line_MHz": 43.2}, "Mg1": {"Vzz_1e21_V_per_m2": 2.57, "asymmetry": 0.25, "isotope": "25Mg", "quadrupole_coupling_size_MHz": 12.4, "highest_NQR_line_MHz": 3.67}, "Mg2": {"Vzz_1e21_V_per_m2": -2.76, "asymmetry": 0.36, "isotope": "25Mg", "quadrupole_coupling_size_MHz": 13.3, "highest_NQR_line_MHz": 3.89}, "Si1": {"Vzz_1e21_V_per_m2": -2.21, "asymmetry": 0.83}, "Si2": {"Vzz_1e21_V_per_m2": -2.13, "asymmetry": 0.63}, "O1": {"Vzz_1e21_V_per_m2": 8.47, "asymmetry": 0.95, "isotope": "17O", "quadrupole_coupling_size_MHz": 5.24, "highest_NQR_line_MHz": 1.4}, "O2": {"Vzz_1e21_V_per_m2": -16.9, "asymmetry": 0.44, "isotope": "17O", "quadrupole_coupling_size_MHz": 10.4, "highest_NQR_line_MHz": 3.03}, "O3": {"Vzz_1e21_V_per_m2": 5.05, "asymmetry": 0.53, "isotope": "17O", "quadrupole_coupling_size_MHz": 3.13, "highest_NQR_line_MHz": 0.894}, "O4": {"Vzz_1e21_V_per_m2": 8.11, "asymmetry": 0.96, "isotope": "17O", "quadrupole_coupling_size_MHz": 5.02, "highest_NQR_line_MHz": 1.34}, "O5": {"Vzz_1e21_V_per_m2": 7.91, "asymmetry": 0.32, "isotope": "17O", "quadrupole_coupling_size_MHz": 4.9, "highest_NQR_line_MHz": 1.44}, "O6": {"Vzz_1e21_V_per_m2": -3.44, "asymmetry": 0.65, "isotope": "17O", "quadrupole_coupling_size_MHz": 2.13, "highest_NQR_line_MHz": 0.597}, "O7": {"Vzz_1e21_V_per_m2": 7.2, "asymmetry": 0.29, "isotope": "17O", "quadrupole_coupling_size_MHz": 4.45, "highest_NQR_line_MHz": 1.31}}}, "structure": {"cell": {"a": 16.966, "b": 7.572, "c": 9.881, "beta": 125.06}, "sites": [["Cu", "4a", 0, 0, 0], ["Cu", "4e", 0, 0.218, 0.25], ["Mg", "4e", 0, 0.6032, 0.25], ["Mg", "8f", 0.1617, 0.0963, 0.8742], ["Si", "8f", 0.1175, 0.3716, 0.6045], ["Si", "8f", 0.1822, 0.2536, 0.1939], ["O", "8f", 0.047, 0.4039, 0.4068], ["O", "8f", 0.0642, 0.0498, 0.4065], ["O", "8f", 0.0712, 0.2569, 0.6811], ["O", "8f", 0.1155, 0.0924, 0.1867], ["O", "8f", 0.1462, 0.4452, 0.2114], ["O", "8f", 0.1947, 0.2695, 0.0467], ["O", "8f", 0.2144, 0.2866, 0.6331]], "relaxed_in": "r²SCAN", "starting_structure": "a calculated one from the Alexandria database"}, "ground_state": {"method": "r²SCAN", "program": "dft", "energy_above_hull_meV_per_atom": 104, "magnetic_order": "none"}, "notes_on_the_results": {"notes": ["By Löwdin's projections, Cu1's d orbitals hold 9.12 electrons, and dxy + dx²−y² − (dxz + dyz)/2 − dz² is −0.77, with z along the axis of Vzz; Cu2's d orbitals hold 9.13 electrons, and dxy + dx²−y² − (dxz + dyz)/2 − dz² is −0.72, with z along the axis of Vzz. These counts move charge from anions to cations, so they compare only between sites with like neighbours, and to about 0.03 electron. A positive imbalance makes Vzz more positive, but uneven p orbitals, which aren't counted, often outweigh it.", "Where the asymmetry is near 1, Vzz's sign and axis say little."]}, "run_times": {"this_property": ["r²SCAN single point with electric field gradients (46 atoms, 75 k-points): 24 s on 16 vCPUs (AMD EPYC).", "r²SCAN single point (46 atoms, 75 k-points): 32 s on 16 vCPUs (Intel Xeon).", "Together these used 15 vCPU-minutes."]}}